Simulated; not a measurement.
{"material": "amorphous SiO₂/largely crystalline HfO₂ with an oxide layer of 75% Dy and 25% Ba", "family": "dipole layers between amorphous silica and largely crystalline hafnia", "design": {"dopant": "Dy", "codopant": "Ba", "share": 25}, "added_cations_1e14_per_cm2": {"Ba": 1.81, "Dy": 5.44}, "method": "Learned potentials made this structure. NEP89 quenched the two films, and PET-MAD relaxed them, and then, with every mass set to 25 u, melted the middle of the stack at 5000 K, held it at 3200 K for 4.5 ps, cooled it to 1400 K in 9 ps and then to 100 K, and relaxed it. r²SCAN in our DFT code at 500 eV (PAW, Γ point, dipole correction) then relaxed it for up to 12 steps, towards 0.12 eV/Å. Atoms tagged 0 stayed where the potentials put them, and those tagged 2 moved as one body. The undoped stacks' and crystalline oxides' values were calculated beforehand in our DFT code, with the same PAW files. A threshold shift is the vacuum step of a blank, which is the same stack with a layer of HfO₂, less this stack's. The learned potential is poor for open 4f shells, so it melted Y in place of Dy, and only the DFT relaxation tells the two apart. There Dy is trivalent, with its 4f electrons held in the core, so their levels are left out of the gap.", "check_against_measurements": "This method missed its check: for six elements, differences between mean shifts were 0.32 V off, where 0.25 was allowed and predicting no change gives 0.44. That supports a large change's direction, and not its size. The other quantities are unchecked. No measured shift was compared for Ba. Measured with Dy alone, in other stacks: about −0.25 V from a 1 nm cap, of which an unknown share reached the interface (Van Elshocht et al., Journal of Vacuum Science and Technology B 27, 209, 2009).", "limits": "There is no silicon channel, gate metal or fixed charge, and the layer was put at the interface by hand. The potentials have no explicit long-range electrostatics. PET-MAD's energies favour large dipoles more than r²SCAN's do, so it probably exaggerates differences between layers. The slab's free faces can set its gap. The melt's height is fixed by an assumed volume for each oxide, which the added thickness mostly repeats.", "note": "This is one small glass. Its step scatters from glass to glass by 0.6 to 1.2 V, depending on the layer, so only the mean of many is a prediction. A state's shares are as our DFT code divides it among the atoms, and another division would give other shares.", "caution": "Some of these results are doubtful; see the notes after them.", "zero_of_the_shifts": "The blank only adds HfO₂ to HfO₂, which should shift nothing, yet its vacuum step lies 0.26 ± 0.05 V from that of the stack with no layer, for an unknown cause. So the zero of these shifts is unsure by about that much, and those from the blank were mostly more negative than the measured ones.", "threshold_shift_of_all_cells_V": {"mean": -0.667, "standard_error": 0.075, "cells": 128, "mean_from_the_stack_with_no_layer": -0.402}, "r2SCAN": {"vacuum_step_hafnia_less_silica_eV": -0.758, "slab_gap_eV": 4.239, "highest_filled_state_shares": {"Si": 0.0, "O": 0.95, "Hf": 0.04, "Dy": 0.0, "Ba": 0.0}, "lowest_empty_state_shares": {"Si": 0.0, "O": 0.42, "Hf": 0.57, "Dy": 0.01, "Ba": 0.0}, "threshold_shift_V": 0.137, "largest_force_left_eV_per_angstrom": 0.162, "dopants": {"Ba": {"effective_coordination_number": 6.31, "oxygen_bond_angstrom": 2.734, "share_of_its_oxygens_on_Si": 0.5, "share_of_its_oxygens_on_Hf": 0.83}, "Dy": {"effective_coordination_number": 5.33, "oxygen_bond_angstrom": 2.258, "share_of_its_oxygens_on_Si": 0.66, "share_of_its_oxygens_on_Hf": 0.56}}, "Si_O_Si_bridges": 37, "oxygens_on_one_Si": 22, "O_O_bonds": 0}, "structure_from_the_learned_potentials": {"cell_angstrom": [10.5, 10.5, 30.0], "elements": "Si O O Si Si O O O O Si O O O Si O Si O Si O O O O Si O Si Si Si Si O O Si O O O Si Si Si Si O O O O Si O O O Si O O O O O O O O Si O O O O O O O O O Si O Si O Si O Si O O O Hf O O Hf O Hf Hf Hf O O Hf Hf O Hf O O O Hf O Hf O O O O O Hf Hf O O Hf O Hf O O O O O O Hf Hf O O Hf O O O O O Hf O Hf O O O Hf O Hf O O O Hf Hf O O Hf O O O O Dy Dy O O O Ba O Dy Dy Ba O O O O Dy O O O Dy", "tags": "0111101011101010110111000111001100110100100001010011111111011110001000012122112121212112222112111121222122111121111221221211222222122112121121211111111111111111111", "positions_angstrom": [[6.169, 8.598, 8.776], [10.434, 1.248, 14.306], [9.863, 3.234, 9.897], [0.879, 10.44, 14.414], [7.793, 6.18, 11.857], [3.147, 6.063, 7.017], [1.176, 6.948, 11.708], [7.966, 6.501, 6.273], [5.312, 7.999, 10.043], [4.786, 3.122, 13.249], [8.044, 4.784, 11.059], [3.481, 0.656, 8.436], [6.173, 6.297, 11.742], [1.668, 5.991, 7.707], [3.969, 7.035, 12.301], [1.436, 3.488, 6.408], [3.383, 8.373, 15.338], [10.278, 9.748, 17.083], [7.749, 8.847, 8.967], [1.496, 5.209, 13.875], [5.179, 0.847, 10.554], [10.436, 8.53, 9.851], [9.06, 3.06, 6.753], [9.16, 4.525, 7.398], [2.323, 1.757, 8.624], [9.256, 3.76, 11.275], [3.54, 4.078, 10.602], [1.338, 7.783, 10.222], [2.502, 4.258, 5.394], [5.231, 5.897, 5.617], [8.936, 7.948, 9.615], [3.082, 2.955, 9.516], [0.892, 1.212, 9.146], [1.892, 6.64, 9.186], [4.822, 6.735, 10.948], [6.856, 4.086, 15.249], [6.396, 6.218, 6.76], [3.455, 7.041, 16.319], [6.425, 4.864, 7.698], [9.197, 1.808, 7.787], [5.977, 4.111, 13.849], [5.918, 7.503, 7.616], [6.14, 3.351, 7.121], [2.119, 2.193, 7.072], [5.834, 2.175, 8.19], [7.096, 10.4, 12.276], [3.899, 4.96, 6.044], [2.412, 8.888, 10.581], [10.445, 3.09, 5.813], [4.702, 3.563, 6.372], [2.197, 4.492, 11.377], [0.5, 9.448, 15.673], [10.308, 4.716, 12.121], [9.015, 2.588, 12.347], [4.253, 5.462, 10.081], [5.598, 0.385, 12.084], [4.578, 3.479, 11.689], [9.129, 0.697, 10.229], [7.493, 2.953, 6.238], [3.488, 0.248, 18.73], [8.472, 7.422, 11.071], [2.513, 0.139, 14.44], [2.842, 6.105, 19.823], [9.209, 6.753, 8.604], [0.376, 6.528, 6.786], [5.028, 0.92, 8.855], [5.303, 1.568, 13.26], [9.854, 1.72, 9.269], [5.696, 10.062, 8.355], [9.309, 6.097, 7.156], [1.32, 4.409, 7.767], [1.28, 5.42, 12.293], [7.307, 10.187, 22.788], [7.605, 4.782, 18.433], [2.054, 2.452, 24.554], [5.558, 3.823, 23.078], [6.768, 2.056, 18.959], [8.582, 6.576, 20.317], [3.809, 6.407, 24.181], [2.342, 9.315, 20.88], [2.057, 3.822, 23.08], [4.448, 10.068, 14.97], [9.056, 9.073, 23.081], [3.676, 2.523, 19.487], [5.56, 5.262, 24.604], [5.123, 2.328, 17.826], [0.253, 2.794, 20.549], [7.306, 7.661, 22.597], [0.309, 6.408, 24.181], [0.304, 7.66, 22.596], [9.057, 7.703, 24.554], [6.048, 8.75, 15.259], [7.427, 4.969, 20.386], [5.559, 0.012, 24.604], [2.072, 1.768, 18.191], [3.483, 3.307, 14.141], [0.733, 3.259, 18.671], [9.365, 1.315, 20.115], [2.054, 7.702, 24.556], [3.24, 2.668, 16.838], [2.056, 9.072, 23.082], [7.309, 6.408, 24.18], [3.802, 7.66, 22.598], [8.711, 10.139, 16.727], [0.307, 1.159, 24.178], [0.307, 10.186, 22.79], [7.303, 8.103, 20.127], [4.786, 4.419, 18.308], [1.552, 1.235, 20.276], [9.081, 3.9, 20.927], [0.303, 2.41, 22.594], [1.995, 3.85, 21.02], [6.749, 5.616, 15.824], [6.06, 5.92, 17.75], [7.323, 0.842, 20.476], [9.057, 0.011, 24.604], [3.801, 2.41, 22.595], [2.558, 4.355, 15.592], [0.309, 4.937, 22.791], [2.058, 0.011, 24.605], [7.062, 9.94, 19.043], [5.554, 2.453, 24.55], [5.906, 6.449, 19.845], [3.826, 4.435, 20.207], [2.06, 5.26, 24.606], [3.808, 1.159, 24.179], [9.054, 2.453, 24.55], [3.808, 4.936, 22.791], [5.555, 7.703, 24.552], [9.058, 3.824, 23.078], [5.382, 0.413, 16.604], [7.308, 1.16, 24.177], [3.806, 10.186, 22.791], [5.596, 8.844, 20.972], [10.44, 8.673, 18.28], [5.557, 9.074, 23.08], [3.579, 0.713, 20.705], [7.303, 2.412, 22.594], [5.638, 4.072, 21.014], [6.882, 9.453, 17.046], [9.058, 5.262, 24.604], [8.768, 9.335, 20.951], [7.308, 4.939, 22.788], [4.19, 5.889, 15.397], [0.223, 9.945, 20.153], [2.596, 8.738, 12.656], [0.535, 9.633, 13.036], [0.493, 0.591, 17.706], [4.393, 7.39, 17.626], [0.405, 6.083, 18.845], [7.182, 7.693, 17.938], [10.23, 3.465, 14.133], [5.85, 6.754, 14.025], [8.906, 2.497, 17.422], [8.369, 3.621, 15.099], [4.617, 9.766, 12.875], [5.464, 0.968, 21.039], [0.813, 3.588, 15.959], [9.155, 0.382, 12.279], [7.946, 6.295, 13.432], [2.117, 6.196, 16.694], [6.179, 3.08, 16.317], [3.901, 7.895, 19.994]]}, "structure_after_r2SCAN": {"cell_angstrom": [10.5, 10.5, 30.0], "elements": "Si O O Si Si O O O O Si O O O Si O Si O Si O O O O Si O Si Si Si Si O O Si O O O Si Si Si Si O O O O Si O O O Si O O O O O O O O Si O O O O O O O O O Si O Si O Si O Si O O O Hf O O Hf O Hf Hf Hf O O Hf Hf O Hf O O O Hf O Hf O O O O O Hf Hf O O Hf O Hf O O O O O O Hf Hf O O Hf O O O O O Hf O Hf O O O Hf O Hf O O O Hf Hf O O Hf O O O O Dy Dy O O O Ba O Dy Dy Ba O O O O Dy O O O Dy", "tags": "0111101011101010110111000111001100110100100001010011111111011110001000012122112121212112222112111121222122111121111221221211222222122112121121211111111111111111111", "positions_angstrom": [[6.169, 8.598, 8.776], [10.318, 1.399, 14.183], [9.835, 3.241, 9.873], [0.828, 10.648, 14.325], [7.772, 6.248, 11.809], [3.147, 6.063, 7.017], [1.113, 7.014, 11.644], [7.966, 6.501, 6.273], [5.276, 8.047, 10.022], [4.747, 3.272, 13.182], [8.008, 4.863, 10.981], [3.481, 0.656, 8.436], [6.156, 6.376, 11.682], [1.668, 5.991, 7.707], [3.939, 7.074, 12.263], [1.436, 3.488, 6.408], [3.187, 8.593, 15.003], [10.061, 10.102, 16.891], [7.749, 8.847, 8.967], [1.369, 5.342, 13.802], [5.158, 0.95, 10.522], [10.451, 8.578, 9.753], [9.06, 3.06, 6.753], [9.16, 4.525, 7.398], [2.323, 1.757, 8.624], [9.186, 3.806, 11.217], [3.509, 4.131, 10.553], [1.337, 7.832, 10.158], [2.502, 4.258, 5.394], [5.231, 5.897, 5.617], [8.957, 7.975, 9.587], [3.043, 2.988, 9.494], [0.892, 1.212, 9.146], [1.892, 6.64, 9.186], [4.788, 6.774, 10.908], [6.735, 4.289, 15.184], [6.396, 6.218, 6.76], [3.21, 7.4, 16.136], [6.425, 4.864, 7.698], [9.197, 1.808, 7.787], [5.969, 4.225, 13.724], [5.918, 7.503, 7.616], [6.14, 3.351, 7.121], [2.119, 2.193, 7.072], [5.834, 2.175, 8.19], [6.989, 10.522, 12.313], [3.899, 4.96, 6.044], [2.421, 8.913, 10.523], [10.445, 3.09, 5.813], [4.702, 3.563, 6.372], [2.183, 4.57, 11.347], [0.439, 9.693, 15.604], [10.262, 4.744, 12.047], [8.894, 2.676, 12.312], [4.229, 5.51, 10.025], [5.5, 0.494, 12.046], [4.571, 3.517, 11.6], [9.124, 0.711, 10.242], [7.493, 2.953, 6.238], [3.334, 0.855, 18.427], [8.511, 7.472, 11.049], [2.417, 0.497, 14.401], [2.453, 6.601, 19.606], [9.209, 6.753, 8.604], [0.376, 6.528, 6.786], [5.028, 0.92, 8.855], [5.138, 1.657, 13.264], [9.854, 1.72, 9.269], [5.696, 10.062, 8.355], [9.309, 6.097, 7.156], [1.32, 4.409, 7.767], [1.206, 5.483, 12.209], [6.906, 10.682, 22.536], [7.213, 5.197, 18.209], [1.652, 2.947, 24.301], [5.156, 4.318, 22.826], [6.435, 2.529, 18.91], [8.179, 6.982, 20.127], [3.408, 6.902, 23.929], [1.976, 9.823, 20.593], [1.656, 4.317, 22.828], [4.316, 10.38, 14.793], [8.655, 9.568, 22.829], [3.207, 3.05, 19.235], [5.159, 5.756, 24.352], [4.788, 2.583, 17.754], [-0.134, 3.24, 20.32], [6.904, 8.156, 22.344], [-0.092, 6.903, 23.929], [-0.097, 8.155, 22.344], [8.656, 8.198, 24.302], [5.869, 9.0, 15.078], [7.005, 5.367, 20.14], [5.158, 0.507, 24.352], [1.631, 2.401, 17.815], [3.449, 3.631, 14.012], [0.285, 3.786, 18.433], [8.974, 1.741, 19.965], [1.653, 8.197, 24.304], [3.131, 3.036, 16.618], [1.655, 9.567, 22.83], [6.908, 6.903, 23.928], [3.401, 8.155, 22.345], [8.525, 10.435, 16.415], [-0.094, 1.654, 23.926], [-0.094, 10.681, 22.538], [6.934, 8.502, 19.877], [4.425, 4.838, 18.11], [1.163, 1.723, 19.922], [8.698, 4.358, 20.678], [-0.098, 2.905, 22.342], [1.569, 4.348, 20.772], [6.652, 5.848, 15.662], [5.671, 6.284, 17.463], [6.93, 1.191, 20.345], [8.656, 0.506, 24.352], [3.399, 2.905, 22.343], [2.477, 4.632, 15.461], [-0.092, 5.432, 22.539], [1.657, 0.506, 24.353], [6.806, 10.387, 18.766], [5.153, 2.948, 24.298], [5.505, 6.889, 19.618], [3.429, 4.928, 19.972], [1.659, 5.755, 24.354], [3.406, 1.654, 23.927], [8.653, 2.948, 24.298], [3.406, 5.432, 22.539], [5.154, 8.198, 24.3], [8.656, 4.319, 22.826], [5.213, 0.714, 16.4], [6.907, 1.655, 23.925], [3.405, 10.681, 22.539], [5.268, 9.365, 20.706], [10.117, 9.072, 18.133], [5.155, 9.569, 22.828], [3.178, 1.217, 20.406], [6.902, 2.907, 22.342], [5.22, 4.522, 20.783], [6.697, 9.793, 16.828], [8.657, 5.757, 24.352], [8.378, 9.773, 20.721], [6.907, 5.434, 22.536], [4.199, 6.229, 15.494], [-0.144, 10.414, 19.927], [2.528, 8.768, 12.623], [0.535, 9.79, 12.968], [0.188, 0.983, 17.518], [4.0, 7.899, 17.47], [-0.02, 6.517, 18.759], [6.836, 8.045, 17.727], [10.101, 3.58, 14.114], [5.819, 7.004, 13.941], [8.47, 2.762, 17.418], [8.259, 3.809, 15.081], [4.458, 9.9, 12.721], [5.051, 1.465, 20.813], [0.831, 3.595, 15.91], [9.066, 0.473, 12.305], [7.916, 6.421, 13.376], [1.9, 6.48, 16.398], [5.978, 3.346, 16.25], [3.547, 8.38, 19.743]]}, "notes_on_the_results": {"known_limit": "Where our DFT code holds a lanthanide's 4f shell in the core, it uses pslibrary's PAW files with an added f projector. That projector was set by agreement with VASP, so a repeat in VASP isn't wholly independent. "}, "run_times": ["melt and quench of 2 cells with the learned potential PET-MAD, 64 runs (163 atoms): 2,041 to 4,757 s each on 4 vCPUs (AMD EPYC, Intel Xeon).", "r²SCAN relaxation in our DFT code, 128 runs (163 atoms): 119 to 1,450 s each on 16 vCPUs (AMD EPYC, Intel Xeon).", "HSE06 single point in our DFT code, 4 runs (163 atoms): 458 to 1,595 s each on 16 vCPUs (AMD EPYC, Intel Xeon)."]}